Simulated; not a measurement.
{"formula": "C4H6N11NaO2", "space_group": "C2/c", "property": "Seebeck coefficient against doping and temperature", "of": {"carriers": "electrons"}, "method": {"name": "Boltzmann equation at a constant relaxation time, on r²SCAN's bands with spin–orbit coupling and without rVV10", "program": "The DFT code and BoltzTraP2 26.3.1", "known_error": "In our only tests with gaps over 1 eV in r²SCAN, on three oxides and TiCoSb, whose gaps reach 2.2 eV, it fell short of all 14 measured coefficients, typically by a third."}, "notes": ["BoltzTraP2 interpolated the bands from 133 k-points that symmetry leaves distinct, and misses further points near the edges by about 1 meV.", "Each mass is that of one parabolic band with as many electrons and the same conductivity or Seebeck coefficient.", "The values without an axis are for grains of all orientations side by side. In so low a symmetry the axes are the conductivity's principal ones, which are found anew at each doping and temperature.", "While one sign of carrier conducts, the coefficient depends on how the relaxation time changes with energy, and not on its length. The second set of values has scattering in proportion to the density of states, which in doped crystals missed measurements by more, nearly always falling short, and sometimes had the wrong sign.", "The highest power factor is sought among the dopings of 10¹⁷ to 10²¹ per cm³ that give the coefficient the carriers' own sign, and leave the Fermi level within 0.5 eV of the gap.", "Doping only moves the Fermi level in the static crystal's bands, which is crude at 10²¹ per cm³. Phonon drag and polarons are left out, and whether the crystal can be so doped or so heated isn't calculated.", "The remaining notes are on the crystal's structure and ground state.", "The gap in r²SCAN+rVV10 is typically 20 to 30% too narrow, by our tests."], "structure": {"cell": {"a": 16.09, "b": 9.096, "c": 6.927, "beta": 106.01}, "sites": [["Na", "4e", 0, 0.0707, 0.25], ["C", "8f", 0.0578, 0.4394, 0.3556], ["C", "8f", 0.1983, 0.4683, 0.6122], ["O", "8f", 0.0748, 0.1132, 0.9842], ["N", "4e", 0, 0.3441, 0.25], ["N", "8f", 0.039, 0.419, 0.8219], ["N", "8f", 0.132, 0.3906, 0.4981], ["N", "8f", 0.1421, 0.2483, 0.5548], ["N", "8f", 0.2125, 0.2429, 0.6984], ["N", "8f", 0.2492, 0.3775, 0.739], ["H", "8f", 0.0666, 0.2147, 0.9364], ["H", "8f", 0.1354, 0.1073, 0.0611], ["H", "8f", 0.208, 0.4152, 0.1028]], "relaxed_in": "r²SCAN+rVV10", "starting_structure": "a measured one from the Crystallography Open Database"}, "values": {"net_doping_per_cm3": [1e+18, 1e+19, 1e+20, 1e+21], "seebeck_coefficient_microvolt_per_K": {"300 K": [-701, -503, -306, -118], "600 K": [-755, -556, -358, -158], "900 K": [-777, -579, -380, -178]}, "seebeck_coefficient_with_scattering_by_density_of_states_microvolt_per_K": {"300 K": [-664, -466, -270, -90], "600 K": [-733, -534, -336, -142], "900 K": [-764, -565, -367, -168]}, "seebeck_coefficient_by_axis_microvolt_per_K": {"best conducting": {"300 K": [-703, -505, -308, -121], "600 K": [-758, -559, -361, -160], "900 K": [-779, -580, -382, -179]}, "second": {"300 K": [-694, -496, -298, -105], "600 K": [-743, -545, -346, -145], "900 K": [-770, -571, -373, -172]}, "third": {"300 K": [-712, -514, -318, -134], "600 K": [-767, -569, -370, -169], "900 K": [-784, -586, -387, -184]}}, "conductivity_over_relaxation_time_1e18_per_ohm_m_s": {"300 K": [0.0085, 0.085, 0.84, 7.5], "600 K": [0.0065, 0.065, 0.64, 5.7], "900 K": [0.005, 0.05, 0.49, 4.5]}, "conductivity_over_relaxation_time_by_axis_1e18_per_ohm_m_s": {"best conducting": {"300 K": [0.018, 0.18, 1.7, 16], "600 K": [0.014, 0.14, 1.3, 12], "900 K": [0.011, 0.11, 1.1, 9.6]}, "second": {"300 K": [0.0065, 0.065, 0.64, 5.4], "600 K": [0.0045, 0.045, 0.45, 3.9], "900 K": [0.0034, 0.034, 0.33, 2.9]}, "third": {"300 K": [0.0014, 0.014, 0.14, 1.4], "600 K": [0.0012, 0.012, 0.12, 1.1], "900 K": [0.00098, 0.0098, 0.097, 0.9]}}, "fermi_level_above_the_conduction_band_bottom_eV": {"300 K": [-0.15, -0.09, -0.03, 0.05], "600 K": [-0.36, -0.24, -0.12, 0.02], "900 K": [-0.58, -0.4, -0.22, -0.03]}, "conductivity_mass_in_electron_masses": {"300 K": [3.3, 3.3, 3.4, 3.8], "600 K": [4.4, 4.4, 4.4, 4.9], "900 K": [5.6, 5.6, 5.7, 6.3]}, "seebeck_mass_in_electron_masses": {"300 K": [5.0, 5.0, 5.0, 4.4], "600 K": [3.8, 3.8, 3.7, 3.3], "900 K": [3.0, 3.0, 3.0, 2.6]}, "highest_power_factor_over_relaxation_time_1e10_W_per_m_K2_s": {"300 K": 12, "600 K": 15, "900 K": 14}, "doping_at_that_power_factor_per_cm3": {"300 K": 5e+20, "600 K": 7e+20, "900 K": 8e+20}, "seebeck_coefficient_at_that_power_factor_microvolt_per_K": {"300 K": -172, "600 K": -192, "900 K": -199}, "gap_of_these_bands_eV": 3.28}, "ground_state": {"method": "r²SCAN+rVV10", "program": "dft", "energy_above_hull_meV_per_atom": 284, "magnetic_order": "none"}, "notes_on_the_results": {"notes": ["The bands have a gap of 3.28 eV, against a gap of 3.28 eV without spin–orbit coupling.", "Within 0.3 eV of their bottom, the conduction bands have minima at the zone-boundary point k = (1, 0, 0) (one valley) and at a point near k = (0.71, 0, −0.3) (2 valleys, 0.29 eV higher). Here k is in the reciprocal axes of the conventional cell. Valleys with a barrier of under 15 meV between them count as one.", "The remaining notes are on the crystal's structure and ground state.", "Its volume ends 5% smaller than in the measured structure from which it began. The calculation leaves out thermal and zero-point expansion."]}, "run_times": {"this_property": ["r²SCAN single point, 2 runs (48 atoms): 9 s (24 k-points) and 16 s (80 k-points) on 16 vCPUs (AMD EPYC).", "r²SCAN single point with band energies, 3 runs (48 atoms, 24 k-points): from 11 s (bands at 26 k-points) to 20 s (bands at 64 k-points) on 16 vCPUs (AMD EPYC), summing to 42 s.", "r²SCAN+SOC single point with band energies, 3 runs (48 atoms, 24 k-points): from 11 s (bands at 5 k-points) to 3.1 min (bands at 133 k-points) on 16 vCPUs, summing to 4.1 min.", "BoltzTraP2, band interpolation and Boltzmann transport (48 atoms, 7 bands, 133 irreducible k-points): 5 s on 4 vCPUs (AMD EPYC).", "BoltzTraP2, band interpolation and search for valleys (48 atoms, 7 bands, 133 irreducible k-points): 3 s on 4 vCPUs (AMD EPYC).", "Together these used 84 vCPU-minutes."]}}